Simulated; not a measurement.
{"formula": "CaMnSb3", "space_group": "Pbcm", "property": "band gap", "method": {"name": "HSE06, without phonons or spin–orbit coupling", "program": "dft", "known_error": "In our tests HSE06 closed several narrow gaps, of up to 0.3 eV, and an optical one of 0.75 eV. A zero can also be false where the real crystal has a lower symmetry."}, "notes": ["The run keeps the crystal's symmetry, so it could miss a gap that needs orbitals or charges to order.", "The remaining notes are on the crystal's structure and ground state.", "r²SCAN can give a metal moments that are too large, or that the real one lacks, and can choose the wrong order."], "caution": "The crystal's structure or ground state is in some doubt; see the notes after the results.", "structure": {"cell": {"a": 13.436, "b": 6.108, "c": 6.285}, "sites": [["Ca", "4d", 0.1858, 0.0062, 0.25], ["Mn", "4c", 0.5946, 0.25, 0], ["Sb", "4c", 0.9957, 0.25, 0], ["Sb", "4d", 0.2841, 0.4892, 0.25], ["Sb", "4d", 0.4338, 0.1333, 0.25]], "relaxed_in": "r²SCAN", "starting_structure": "a calculated one from the Alexandria database"}, "values": {"band_gap_eV": 0.0}, "ground_state": {"method": "r²SCAN", "program": "dft", "energy_above_hull_meV_per_atom": 61, "band_gap_eV": 0.0, "band_gap_with_spin_orbit_eV": 0.0, "magnetic_order": "antiferromagnetic"}, "notes_on_the_results": {"notes": ["The valence and conduction bands overlap, by at least 0.23 eV.", "The remaining notes are on the crystal's structure and ground state.", "Against the structure on which the magnetic orders were first compared, the lowest one's relaxation strains the crystal by up to 1.7% and shifts atoms by up to 0.05 Å."]}, "run_times": {"this_property": ["HSE06 single point with band energies (20 atoms, 36 k-points, bands at 8 k-points, spin-polarised): 22 min on 32 vCPUs (AMD EPYC).", "HSE06 single point (20 atoms, 36 k-points, spin-polarised): 15 min on 32 vCPUs (AMD EPYC).", "Together these used 20 vCPU-hours."]}}